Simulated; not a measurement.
{"formula": "Mg3ZrCu4", "space_group": "R-3m", "property": "Bader charges", "method": {"name": "r²SCAN, with Bader's analysis of the density", "program": "our DFT code", "known_error": "In our tests on over 100 crystals, our DFT code's and VASP's mean charges of an element differed by 0.01 e in the median, and by about 0.3 e at most, in perchlorates, where our DFT code's match a calculation with all the electrons."}, "notes": ["Sites are numbered by element in the order of the structure's list, and are given only where an element's atoms differ by 0.05 e or more.", "A Bader charge is not an oxidation state: in a salt it's usually smaller, and in an alloy it also counts how the atoms share the space.", "Our own script averages the atoms' charges, and gives any maximum of the density on a bond between two like atoms of a non-metal or metalloid to those atoms.", "Electrons between the atoms, as in an electride, count as an atom's unless the density has a maximum there."], "values": {"mean_charges_e": {"Mg": 1.56, "Zr": 1.35, "Cu": -1.5}, "charges_of_unlike_sites_e": {"Cu1": -1.41, "Cu2": -1.6}, "mean_basin_volumes_Å3": {"Mg": 5.9, "Zr": 15.2, "Cu": 23.3}}, "structure": {"cell": {"a": 4.454, "c": 22.002}, "sites": [["Mg", "3a", 0, 0, 0], ["Mg", "6c", 0, 0, 0.2521], ["Zr", "3b", 0, 0, 0.5], ["Cu", "6c", 0, 0, 0.1244], ["Cu", "6c", 0, 0, 0.3766]], "relaxed_in": "r²SCAN", "starting_structure": "a calculated one from the Alexandria database"}, "ground_state": {"method": "r²SCAN", "program": "our DFT code", "energy_above_hull_meV_per_atom": 65, "magnetic_order": "none"}, "run_times": {"this_property": ["Our DFT code, r²SCAN single point with Bader charges (8 atoms, 864 k-points): 22 s on 4 vCPUs (AMD EPYC)."]}}